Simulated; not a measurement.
{"formula": "La2CuAlS5", "space_group": "Cmc2_1", "property": "dielectric response", "method": {"name": "r²SCAN perturbation theory, at 0 K", "program": "dft", "known_error": "In our tests against measurements, in r²SCAN, electronic permittivities over 5, in transition metals' compounds, were typically 16% too high (12 crystals), and static ones under 20 in those compounds were 13% off (10, mostly measured at room temperature)."}, "notes": ["In our tests on crystals that have gaps under 1.5 eV and no Pb or Bi, the electronic permittivity was up to 40% off.", "Our six compounds of Cu had electronic permittivities 15 to 38% too high.", "The indices and the reflectance, at normal incidence, hold well below the gap and above the vibrations, and the polarisability is by Clausius and Mossotti's relation. A single permittivity is a mean over directions, and the single index and the reflectance follow from the mean electronic permittivity. The principal indices are listed lowest first, and the birefringence is their spread.", "Tensors have x along a and y in the plane of a and b, and a Born tensor is that of the atom at its site's listed position, with a row for each direction of the field. An element's sites are numbered in the structure's order.", "The listed frequencies are harmonic, at Γ and transverse, with each degenerate set given once. Stability away from Γ wasn't calculated.", "The static permittivity is for a cell that keeps its shape, so it leaves out any part from a piezoelectric strain.", "The remaining notes are on the crystal's structure and ground state.", "r²SCAN puts Cu's and Ag's filled d levels too high, so such a compound's gap is typically 0.6 to 1.1 eV too narrow, and can close."], "caution": "Some of these results are doubtful; see the notes after them.", "structure": {"cell": {"a": 3.991, "b": 17.136, "c": 11.165}, "sites": [["La", "4a", 0, 0.1146, 0], ["La", "4a", 0, 0.12, 0.3807], ["Cu", "4a", 0, 0.2436, 0.5925], ["Al", "4a", 0, 0.4058, 0.2127], ["S", "4a", 0, 0.0414, 0.6376], ["S", "4a", 0, 0.3057, 0.3497], ["S", "4a", 0, 0.3107, 0.0467], ["S", "4a", 0, 0.3573, 0.6876], ["S", "4a", 0, 0.4915, 0.3892]], "relaxed_in": "r²SCAN", "starting_structure": "a calculated one from the Alexandria database"}, "values": {"static_permittivity": 18.1, "electronic_permittivity": 7.26, "ionic_permittivity": 10.9, "refractive_index": 2.69, "principal_refractive_indices": [2.68, 2.687, 2.718], "birefringence": 0.038, "reflectance_below_the_gap": 0.21, "electronic_polarisability_Å3_per_formula_unit": 30.8, "static_permittivity_tensor": [[15.3, 0, 0], [0, 17.3, 0], [0, 0, 21.8]], "electronic_permittivity_tensor": [[7.39, 0, 0], [0, 7.18, 0], [0, 0, 7.22]], "born_charges_e": [{"site": "La1", "mean": 4.06, "tensor": [[4.65, 0, 0], [0, 3.94, 0.36], [0, 0.06, 3.59]]}, {"site": "La2", "mean": 4.41, "tensor": [[4.35, 0, 0], [0, 4.33, 0.29], [0, 0.26, 4.55]]}, {"site": "Cu", "mean": 0.45, "tensor": [[0.58, 0, 0], [0, 0.18, -0.19], [0, -0.23, 0.6]]}, {"site": "Al", "mean": 3.06, "tensor": [[2.7, 0, 0], [0, 2.82, 0.75], [0, 0.18, 3.65]]}, {"site": "S1", "mean": -2.32, "tensor": [[-2.48, 0, 0], [0, -2.17, 0.01], [0, -0.23, -2.31]]}, {"site": "S2", "mean": -2.42, "tensor": [[-1.98, 0, 0], [0, -2.75, 0.19], [0, 0.27, -2.52]]}, {"site": "S3", "mean": -2.07, "tensor": [[-2.1, 0, 0], [0, -1.89, -0.15], [0, -0.15, -2.21]]}, {"site": "S4", "mean": -2.49, "tensor": [[-2.93, 0, 0], [0, -1.3, 0.01], [0, 0.1, -3.25]]}, {"site": "S5", "mean": -2.68, "tensor": [[-2.8, 0, 0], [0, -3.15, -0.02], [0, 0.05, -2.1]]}], "infrared_active_frequencies_cm-1": [49, 52, 60, 74, 91, 91, 102, 103, 109, 123, 129, 138, 140, 141, 142, 157, 158, 165, 175, 198, 203, 208, 210, 217, 221, 233, 239, 244, 259, 260, 273, 277, 288, 296, 315, 319, 328, 342, 342, 369, 419, 434], "permittivity_that_each_adds": [0.14, 0.06, 1.04, 0.02, 0.11, 0.01, 0.22, 0.91, 0.36, 0.83, 0.73, 0.04, 0.45, 0.0, 0.34, 0.3, 0.0, 0.18, 0.34, 0.0, 0.62, 1.03, 0.03, 0.02, 0.91, 0.28, 0.0, 0.11, 0.0, 0.26, 0.64, 0.12, 0.0, 0.01, 0.09, 0.04, 0.15, 0.02, 0.06, 0.23, 0.12, 0.07], "other_optical_frequencies_cm-1": [67, 80, 101, 147, 167, 203, 219, 327, 369], "highest_polar_longitudinal_frequency_cm-1": 443}, "ground_state": {"method": "r²SCAN", "program": "dft", "energy_above_hull_meV_per_atom": 41, "magnetic_order": "none"}, "notes_on_the_results": {"notes": ["The k-mesh may be coarse for the vibrations. It wasn't refined further, since a small error in their forces would change the static permittivity by under 4%.", "Of the 10.9 that the ions add to the mean permittivity, 1.04 comes from the vibration at 60 cm⁻¹ (kinetic energy 41% La, 38% Cu and 20% S), 1.03 from that at 208 cm⁻¹ (82% S) and 0.91 from that at 103 cm⁻¹ (48% La, 33% S and 12% Cu). The lowest vibration that adds 0.1 or more is at 49 cm⁻¹ (50% La and 40% Cu), and adds 0.14. The polar vibrations' mean frequency, weighted by what each adds and taken over inverse squares, is 118 cm⁻¹.", "The lowest optical vibration's kinetic energy is 50% La and 40% Cu, and the highest one's 66% Al and 34% S."]}, "run_times": {"this_property": ["r²SCAN DFPT Γ-point phonons, permittivity and Born charges with their ground state (18 atoms, 40 k-points, further k-points of its own for the field's response): 95 s on 16 vCPUs (AMD EPYC)."]}}